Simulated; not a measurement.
{"formula": "CsRb(SH)2", "space_group": "Pm", "property": "band gap", "method": {"name": "HSE06, without phonons or spin–orbit coupling, but for the values that name the coupling", "program": "dft", "known_error": "In our tests on crystals other than halides to which it gave 4 to 6 eV, HSE06 missed 14 measured band gaps by 0.4 eV on average, nearly always too narrow, and 28 edges of absorption by as much, either way."}, "values": {"band_gap_eV": 4.24, "gap_type": "direct", "valence_top_at": "Γ", "conduction_bottom_at": "Γ", "least_direct_gap_eV": 4.24, "band_gap_with_spin_orbit_eV": 4.22}, "structure": {"cell": {"a": 4.654, "b": 5.25, "c": 7.023, "beta": 102.91}, "sites": [["Cs", "1a", 0, 0, 0], ["Rb", "1b", 0.4509, 0.5, 0.5237], ["H", "1a", 0.7074, 0, 0.3544], ["H", "1b", 0.7581, 0.5, 0.1635], ["S", "1a", 0.9482, 0, 0.502], ["S", "1b", 0.499, 0.5, 0.0318]], "relaxed_in": "r²SCAN+rVV10", "starting_structure": "a calculated one from the Open Quantum Materials Database"}, "ground_state": {"method": "r²SCAN+rVV10", "program": "dft", "energy_above_hull_meV_per_atom": 33, "band_gap_eV": 3.56, "magnetic_order": "none"}, "notes_on_the_results": {"notes": ["The gap with spin–orbit coupling is HSE06's, less the 0.02 eV that the coupling takes from the gap in r²SCAN on this structure."]}, "run_times": {"this_property": ["HSE06 single point with band energies (6 atoms, 30 k-points, bands at 8 k-points): 10 s on 16 vCPUs (Intel Xeon).", "r²SCAN single point, 2 runs (6 atoms): 8 s (60 k-points) and 15 s (224 k-points) on 4 vCPUs (Intel Xeon).", "r²SCAN single point with band energies, 2 runs (6 atoms, 60 k-points): 10 s (bands at 15 k-points) and 19 s (bands at 134 k-points) on 4 vCPUs (Intel Xeon).", "r²SCAN+SOC single point with band energies (6 atoms, 60 k-points, with a search for the band edges over many further k-points): 21 s on 16 vCPUs (Intel Xeon).", "Together these used 12 vCPU-minutes.", "Of these, the runs added for a study of the band edges with spin–orbit coupling (methods run: r²SCAN, r²SCAN+SOC) used 9.1 vCPU-minutes.", "A calculation may also rest on runs that weren't added for it."]}}